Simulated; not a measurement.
{"material": "Hf0.5Zr0.5O2 with Ge on 6.25% of the cation sites and Ce on 6.25% of the cation sites, stress-free", "series": ["Hf0.5Zr0.5O2 with n Ge on cation sites and n Ce on cation sites, in a cell of 32 formula units, stress-free: the number n changes", "Fluorite oxides with 2 Ge on cation sites and 2 Ce on cation sites, in a cell of 32 formula units, stress-free: the host changes", "Hf0.5Zr0.5O2 with 2 Ge on cation sites and 2 X on cation sites, in a cell of 32 formula units, stress-free: the element X changes"], "method": "Plane-wave PAW DFT in our DFT code, with static nuclei, in a neutral periodic cell of 32 formula units, Hf14Zr14Ge2Ce2O64. Structures were searched with the learned potential PET-MAD, which also proposed the steps, and relaxed on r²SCAN+rVV10's forces at the k-point (¼, ¼, ¼). Values in r²SCAN, PBEsol and LDA are each relaxed again in that functional, on its own lattice, and HSE06's are single points on the r²SCAN+rVV10 structures. Energies, gaps and charges are taken on four k-points that include Γ, after a search for lower electronic states, which also tries spin in the main method, and in the others if the gap is narrow. A gap is between the last filled and the first empty level there, a defect's included. The smooth cutoff is centred at 570 eV, or 510 eV in HSE06. The cell's edges are free and its angles held, but for the monoclinic phase's own. The polar phase's long axis is a, its polar and spacer layers alternate along b, and its polar axis is c. Space groups are those of the pure oxides. Each phase was tested for a plateau by relaxing its atoms further, towards 0.001 eV/Å, and then its cell if they moved, and any fall of over 0.5 meV per formula unit was kept. The cations are in one fixed quasi-random arrangement. Coordinations are Hoppe's effective ones, with their weighted bond lengths. The search for the tetragonal phase leans against forms in which Hf and Zr lose their eighth bond, and of two searches for a sevenfold phase, one that keeps it whole is preferred to one that half collapses. Two cells' levels are lined up by the mean electrostatic potential at their O atoms. There is no vibrational, surface or interface energy.", "known_errors": ["The checks against measurements give mean differences, for r²SCAN+rVV10 unless another method is named. Our marks were set beforehand. A value's is in brackets, and changes between compositions or stresses have to be within 50% of their size, with 80% going the right way.", "The polar phase's lattice constants, against measured ones of HfO2 with Ce, Y or Zr and of ZrO2: 0.6% off on 16 values (mark 1%). This met our marks.", "The HSE06 gap, against a film of Hf0.5Zr0.5O2: 6% too high on 1 value (mark 10%). This met our marks.", "The tetragonal phase's energy over the monoclinic's at 0 K, against the heats of that change in hot HfO2 and ZrO2: 28% too high on 2 values (mark 30%); the change is 98% off. This missed our marks.", "Whether the dopants with which one lab found a high remanent polarisation (Y, La, Sr, Ba, Nd, Sm and Er) favour polar over monoclinic HfO2, at 6.25%, more than those with a low one (Al, Ga, In, Mg, Co and Ni): 42 of 42 pairs go the right way. This met our marks. The order within either group wasn't tested.", "Which way HfO2's phases move with more Y, Sr, Ba, Mg or Ce, against experiment: 5 of 6 go the right way. This met our marks. The wrong one is Mg's.", "Other dopants weren't checked, nor the effects of vacancies or strain.", "VASP's r²SCAN+rVV10 differs by 6% on 23 energies (of 36 meV per formula unit on average).", "In undoped crystals, on 33 energies (of 47 meV per formula unit on average), the differences from the RPA are 6% for r²SCAN+rVV10, 33% for r²SCAN, 13% for PBEsol, 35% for LDA and 50% for HSE06.", "A doped cell's stress-free phases are searched twice, the second time harder. So a lower form may remain.", "Another quasi-random arrangement of the dopants changed 84 energies between phases by 24% on average, and 28 meV per formula unit at most."], "energy_over_the_polar_phase_meV_per_formula_unit": {"monoclinic (P2₁/c)": {"r²SCAN+rVV10": -21.2, "r²SCAN": -36.8, "PBEsol": -37.3, "LDA": -24.5, "HSE06": -50.8, "methods_agree_on_the_sign": "yes"}, "antipolar orthorhombic (Pbca)": {"r²SCAN+rVV10": 8.3, "r²SCAN": 16.4, "PBEsol": 8.7, "LDA": 3.2, "HSE06": 21.7, "methods_agree_on_the_sign": "yes"}, "tetragonal (P4₂/nmc)": {"r²SCAN+rVV10": -36.2, "r²SCAN": -30.9, "PBEsol": -33.7, "LDA": -51.5, "HSE06": -31.6, "methods_agree_on_the_sign": "yes"}}, "lowest_of_these": {"r²SCAN+rVV10": "tetragonal", "r²SCAN": "monoclinic", "PBEsol": "monoclinic", "LDA": "tetragonal", "HSE06": "monoclinic"}, "r²SCAN+rVV10_over_the_polar_phase_in_two_other_quasi_random_arrangements_searched_once_meV_per_formula_unit": [{"monoclinic": -27.2, "antipolar": 18.8, "tetragonal": -21.0}, {"monoclinic": -25.4, "antipolar": 17.6, "tetragonal": -17.5}], "changes": {"from": "Hf0.5Zr0.5O2, stress-free", "the monoclinic (P2₁/c) phase's energy over the polar phase's, in meV per formula unit": {"r²SCAN+rVV10": 17.7, "r²SCAN": 18.9, "PBEsol": 19.1, "LDA": 19.7, "HSE06": 14.8, "methods_agree_on_the_sign": "yes"}, "the antipolar orthorhombic (Pbca) phase's energy over the polar phase's, in meV per formula unit": {"r²SCAN+rVV10": 25.1, "r²SCAN": 29.4, "PBEsol": 22.7, "LDA": 19.1, "HSE06": 32.2, "methods_agree_on_the_sign": "yes"}, "the tetragonal (P4₂/nmc) phase's energy over the polar phase's, in meV per formula unit": {"r²SCAN+rVV10": -90.1, "r²SCAN": -87.3, "PBEsol": -84.2, "LDA": -90.7, "HSE06": -85.8, "methods_agree_on_the_sign": "yes"}, "the polar phase's gap, in eV": {"r²SCAN+rVV10": -2.21, "r²SCAN": -2.24, "PBEsol": -1.94, "LDA": -1.92, "HSE06": -1.72, "methods_agree_on_the_sign": "yes"}, "the polar phase's last filled and first empty levels, in eV": {"HSE06": [0.01, -1.71]}}, "phases": {"polar orthorhombic (Pca2₁)": {"search": "PET-MAD relaxed 51 starts, of which 51 kept this phase, and r²SCAN+rVV10 refined 3.", "r²SCAN+rVV10": {"a_b_c_A": [5.289, 5.054, 5.074], "volume_per_cation_site_A3": 33.91, "by_element": {"Ge": {"coordination": 5.6, "bond_A": 1.93, "bader_charge_e": 2.5}, "Hf": {"coordination": 6.6, "bond_A": 2.124, "bader_charge_e": 2.73}, "Zr": {"coordination": 6.5, "bond_A": 2.137, "bader_charge_e": 2.69}, "Ce": {"coordination": 6.5, "bond_A": 2.251, "bader_charge_e": 2.42}, "O": {"coordination": 3.2, "bond_A": 2.117, "bader_charge_e": -1.34}}, "mean_anion_shifts_from_fluorite_A": {"tetragonal_along_a": 0.377, "polar_along_c": 0.234, "antipolar_along_c": 0.261}, "rms_shift_from_the_pure_phase_A": 0.15}, "r²SCAN": {"a_b_c_A": [5.313, 5.066, 5.087]}, "PBEsol": {"a_b_c_A": [5.277, 5.05, 5.068]}, "LDA": {"a_b_c_A": [5.223, 5.013, 5.028]}, "gap_eV": {"r²SCAN+rVV10": 2.37, "r²SCAN": 2.34, "PBEsol": 2.09, "LDA": 2.13, "HSE06": 4.0}}, "monoclinic (P2₁/c)": {"search": "PET-MAD relaxed 51 starts, of which 51 kept this phase, and r²SCAN+rVV10 refined 3.", "r²SCAN+rVV10": {"a_b_c_A": [5.377, 5.132, 5.132], "angles_deg": [90.0, 90.0, 98.4], "volume_per_cation_site_A3": 35.03, "by_element": {"Ge": {"coordination": 5.2, "bond_A": 1.905, "bader_charge_e": 2.5}, "Hf": {"coordination": 6.5, "bond_A": 2.124, "bader_charge_e": 2.72}, "Zr": {"coordination": 6.4, "bond_A": 2.126, "bader_charge_e": 2.68}, "Ce": {"coordination": 6.5, "bond_A": 2.24, "bader_charge_e": 2.41}, "O": {"coordination": 3.2, "bond_A": 2.114, "bader_charge_e": -1.34}}}, "r²SCAN": {"a_b_c_A": [5.393, 5.147, 5.149], "angles_deg": [90.0, 90.0, 98.5]}, "PBEsol": {"a_b_c_A": [5.354, 5.126, 5.151], "angles_deg": [90.0, 90.0, 98.9]}, "LDA": {"a_b_c_A": [5.301, 5.083, 5.117], "angles_deg": [90.0, 90.0, 98.9]}, "gap_eV": {"r²SCAN+rVV10": 2.6, "r²SCAN": 2.55, "PBEsol": 2.28, "LDA": 2.32, "HSE06": 4.26}, "last_filled_and_first_empty_levels'_shifts_from_the_polar_phase_eV": {"HSE06": [-0.05, 0.21]}}, "antipolar orthorhombic (Pbca)": {"search": "PET-MAD relaxed 51 starts, of which 51 kept this phase, and r²SCAN+rVV10 refined 2.", "r²SCAN+rVV10": {"a_b_c_A": [5.231, 5.03, 5.076], "volume_per_cation_site_A3": 33.39, "by_element": {"Ge": {"coordination": 5.8, "bond_A": 1.952, "bader_charge_e": 2.49}, "Hf": {"coordination": 6.8, "bond_A": 2.134, "bader_charge_e": 2.73}, "Zr": {"coordination": 6.8, "bond_A": 2.147, "bader_charge_e": 2.69}, "Ce": {"coordination": 6.6, "bond_A": 2.262, "bader_charge_e": 2.41}, "O": {"coordination": 3.3, "bond_A": 2.128, "bader_charge_e": -1.34}}}, "r²SCAN": {"a_b_c_A": [5.242, 5.044, 5.091]}, "PBEsol": {"a_b_c_A": [5.226, 5.025, 5.07]}, "LDA": {"a_b_c_A": [5.186, 4.986, 5.028]}, "gap_eV": {"r²SCAN+rVV10": 2.23, "r²SCAN": 2.2, "PBEsol": 1.98, "LDA": 2.02, "HSE06": 3.83}, "last_filled_and_first_empty_levels'_shifts_from_the_polar_phase_eV": {"HSE06": [0.15, -0.01]}}, "tetragonal (P4₂/nmc)": {"search": "PET-MAD relaxed 51 starts, of which 51 kept this phase, and r²SCAN+rVV10 refined 3.", "r²SCAN+rVV10": {"a_b_c_A": [5.115, 5.133, 5.083], "volume_per_cation_site_A3": 33.36, "by_element": {"Ge": {"coordination": 4.0, "bond_A": 1.79, "bader_charge_e": 2.48}, "Hf": {"coordination": 6.7, "bond_A": 2.142, "bader_charge_e": 2.74}, "Zr": {"coordination": 6.9, "bond_A": 2.161, "bader_charge_e": 2.7}, "Ce": {"coordination": 7.8, "bond_A": 2.304, "bader_charge_e": 2.43}, "O": {"coordination": 3.2, "bond_A": 2.112, "bader_charge_e": -1.34}}, "rms_shift_from_the_pure_phase_A": 0.21, "share_of_Hf_and_Zr_with_eight_bonds_of_those_that_vacancies_allow": 1}, "r²SCAN": {"a_b_c_A": [5.098, 5.253, 5.086]}, "PBEsol": {"a_b_c_A": [5.114, 5.111, 5.079]}, "LDA": {"a_b_c_A": [5.065, 5.072, 5.04]}, "gap_eV": {"r²SCAN+rVV10": 2.56, "r²SCAN": 2.36, "PBEsol": 2.27, "LDA": 2.36, "HSE06": 4.07}, "last_filled_and_first_empty_levels'_shifts_from_the_polar_phase_eV": {"HSE06": [-0.09, -0.03]}}, "non-polar orthorhombic (Pbcn)": {"search": "PET-MAD relaxed 51 starts, of which 51 kept this phase, and r²SCAN+rVV10 refined 2.", "not_found": "In r²SCAN+rVV10 it relaxed to a structure nearer to the tetragonal phase. It ended 0.21 Å rms from the pure tetragonal phase, with 0 atoms over 0.7 Å from its sites, and 16% of the way to the polar phase. That end lies at -36.2 meV per formula unit from the polar phase."}}, "r²SCAN+rVV10_structure_of_the_polar_phase": {"cell_A": [[10.578, 0.0, 0.0], [0.0, 10.109, 0.0], [0.0, 0.0, 10.148]], "fractional_positions": {"Ge": "0.0304 0.9954 0.0147; 0.5265 0.4943 0.5090", "Hf": "0.0155 0.0129 0.4941; 0.9786 0.2396 0.7519; 0.0069 0.5054 0.5077; 0.9810 0.7408 0.2506; 0.2656 0.2444 0.5051; 0.2581 0.7469 0.4990; 0.4883 0.2438 0.2471; 0.4833 0.2442 0.7491; 0.5165 0.5061 0.9975; 0.4826 0.7418 0.2524; 0.7311 0.0146 0.7466; 0.7620 0.2429 0.9961; 0.7682 0.2416 0.4936; 0.7648 0.7469 0.0036", "Zr": "0.9839 0.2351 0.2397; 0.0131 0.5117 0.9966; 0.9884 0.7518 0.7543; 0.2406 0.0086 0.2502; 0.2274 0.0086 0.7524; 0.2621 0.2428 0.9982; 0.2333 0.5059 0.7434; 0.2643 0.7389 0.9998; 0.5113 0.0067 0.9996; 0.5145 0.0157 0.4934; 0.7348 0.0054 0.2434; 0.7307 0.5047 0.2542; 0.7433 0.5079 0.7508; 0.7665 0.7500 0.5050", "Ce": "0.2354 0.5024 0.2572; 0.4911 0.7421 0.7436", "O": "0.1393 0.1333 0.1218; 0.1155 0.1497 0.3749; 0.1341 0.1488 0.6289; 0.0892 0.1255 0.8820; 0.0658 0.3976 0.1642; 0.1739 0.4087 0.4492; 0.0621 0.4111 0.6847; 0.1790 0.4053 0.9230; 0.1267 0.6509 0.1247; 0.0968 0.6430 0.3835; 0.1382 0.6457 0.6270; 0.1158 0.6445 0.8747; 0.0649 0.9102 0.1757; 0.1791 0.9121 0.4230; 0.0663 0.9116 0.6689; 0.1745 0.9086 0.9328; 0.3905 0.1059 0.1264; 0.3662 0.1226 0.3740; 0.3856 0.1091 0.6240; 0.3540 0.1115 0.8731; 0.3234 0.3317 0.1708; 0.4283 0.3677 0.4225; 0.3165 0.3380 0.6801; 0.4311 0.3430 0.9247; 0.3926 0.6127 0.1162; 0.3422 0.6420 0.3579; 0.3929 0.5946 0.5965; 0.3637 0.6017 0.8694; 0.3181 0.8451 0.1729; 0.4276 0.8553 0.4233; 0.3110 0.8443 0.6735; 0.4207 0.8474 0.9262; 0.6375 0.1424 0.1218; 0.6174 0.1465 0.3709; 0.6362 0.1534 0.6228; 0.6023 0.1382 0.8727; 0.5692 0.4059 0.1690; 0.6737 0.4055 0.4319; 0.5636 0.4121 0.6702; 0.6769 0.4015 0.9167; 0.6386 0.6461 0.1329; 0.5853 0.6206 0.3821; 0.6486 0.6327 0.6210; 0.6214 0.6379 0.8830; 0.5692 0.9063 0.1724; 0.6783 0.9048 0.4166; 0.5730 0.9169 0.6622; 0.6762 0.9028 0.9173; 0.8978 0.0990 0.1005; 0.8659 0.1065 0.3646; 0.8848 0.1089 0.6155; 0.8415 0.1313 0.8555; 0.8145 0.3346 0.1759; 0.9262 0.3473 0.4158; 0.8216 0.3490 0.6627; 0.9234 0.3527 0.9195; 0.8838 0.6029 0.1288; 0.8513 0.6135 0.3789; 0.8924 0.6159 0.6309; 0.8658 0.6213 0.8786; 0.8180 0.8397 0.1776; 0.9306 0.8484 0.4254; 0.8184 0.8475 0.6795; 0.9336 0.8646 0.9347"}}, "run_times": ["one phase's search with PET-MAD, and its r²SCAN+rVV10 relaxations in our DFT code, 20 runs (96 atoms): 145 to 747 s each on 8 vCPUs (AMD EPYC 9755, Intel Xeon).", "tighter r²SCAN+rVV10 relaxations of the phases in our DFT code, 12 runs (96 atoms): 62 to 96 s each on 8 vCPUs (AMD EPYC 9755).", "r²SCAN+rVV10 single points in our DFT code, with a search for lower electronic states and Bader charges (96 atoms): 2,132 s on 8 vCPUs (AMD EPYC 9755).", "the phases, bands and saddle relaxed again in r²SCAN, in our DFT code, with steps from PET-MAD (96 atoms): 2,238 s on 8 vCPUs (AMD EPYC 9755).", "tighter r²SCAN relaxations of the phases in our DFT code (96 atoms): 343 s on 8 vCPUs (AMD EPYC 9755).", "r²SCAN single points in our DFT code, with a search for lower electronic states (96 atoms): 855 s on 8 vCPUs (AMD EPYC 9755).", "the phases, bands and saddle relaxed again in PBEsol, in our DFT code, with steps from PET-MAD (96 atoms): 2,923 s on 8 vCPUs (AMD EPYC 9755).", "tighter PBEsol relaxations of the phases in our DFT code (96 atoms): 180 s on 8 vCPUs (AMD EPYC 9755).", "PBEsol single points in our DFT code, with a search for lower electronic states (96 atoms): 654 s on 8 vCPUs (AMD EPYC 9755).", "the phases, bands and saddle relaxed again in LDA, in our DFT code, with steps from PET-MAD (96 atoms): 2,745 s on 8 vCPUs (AMD EPYC 9755).", "tighter LDA relaxations of the phases in our DFT code (96 atoms): 204 s on 8 vCPUs (AMD EPYC 9755).", "LDA single points in our DFT code, with a search for lower electronic states (96 atoms): 583 s on 8 vCPUs (AMD EPYC 9755).", "HSE06 single points in our DFT code, with a search for lower electronic states, 3 runs (96 atoms): 31 to 143 s each on one H100.", "r²SCAN+rVV10 single points in our DFT code, with a search for lower electronic states, 3 runs (96 atoms): 265 to 297 s each on 8 vCPUs (AMD EPYC 9755)."]}